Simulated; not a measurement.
{"formula": "CoZr6N4", "space_group": "Cmcm", "property": "relaxed structure and formation energy", "method": {"name": "r²SCAN", "program": "dft", "known_error": "On magnetic metals in our tests, it missed measured formation enthalpies by 0.08 eV per atom and volumes by 2% on average. Its competing phases and elements may have used any of our builds. Put on one zero, their energies agreed within 0.13 meV per atom in nine of ten, but about one magnetic run in fifty ended in another state."}, "notes": ["A learned potential took the relaxation's first steps, and DFT finished it. No distortion of lower symmetry was looked for, except any that an order of spins or orbitals brings, so the crystal may be unstable against one.", "The hull is built from a list of measured and predicted phases of these elements, in the same method. Most of those were relaxed by a learned potential and then loosely by DFT, which in a few left the potential's cell as it was.", "In our tests the cohesive energies of 22 transition metals missed by 0.4 eV per atom on average, and a compound carries its elements' errors in proportion.", "The states at the Fermi level are averaged over about 0.1 eV.", "A label such as Zr1 counts that element's sites, in the structure's order.", "Our list of phases has no other structure of this formula, so none was compared.", "r²SCAN can give a metal moments that are too large, or that the real one lacks, and can choose the wrong order."], "caution": "Some of these results are doubtful; see the notes after them.", "values": {"formation_energy_eV_per_atom": -1.506, "energy_above_hull_meV_per_atom": 0, "cohesive_energy_eV_per_atom": 6.78, "band_gap_eV": 0.0, "states_at_fermi_level_per_eV_per_atom": 0.4, "unenhanced_sommerfeld_coefficient_mJ_per_K2_per_mol_of_atoms": 0.94, "density_g_per_cm3": 7.19, "volume_Å3_per_atom": 13.91, "magnetic_order": "antiferromagnetic", "kind_of_order_is_decided_in_this_method": false, "net_moment_μB_per_formula_unit": 0.0, "dimensions_of_bonding": 3, "is_polar": false, "nearest_neighbours_Å": {"Zr–N": 2.24, "Co–Zr": 2.55}, "neighbours": {"Co": "8 Zr (2 at 2.55, 4 at 2.64 and 2 at 3.16 Å)", "Zr1": "6 N (2 at 2.31 and 4 at 2.32 Å) and 12 Zr (4 at 3.15, 6 at 3.26 and 2 at 3.31 Å) [ZrN₆ octahedron]", "Zr2": "2 N at 2.33 Å, 2 Co at 2.55 Å and 10 Zr (4 at 3.20, 2 at 3.26 and 4 at 3.40 Å)", "Zr3": "5 N (1 at 2.27, 2 at 2.28 and 2 at 2.33 Å), 1 Co at 3.16 Å and 12 Zr at 3.19 to 3.40 Å", "Zr4": "3 N (1 at 2.24 and 2 at 2.29 Å), 2 Co at 2.64 Å and 10 Zr at 3.15 to 3.29 Å", "N1 and N2": "6 Zr at 2.24 to 2.33 Å"}, "shortest_distances_of_other_pairs_Å": {"Co–Co": 3.26}, "lowest_mixture_of_other_formulas": [{"formula": "Zr4CoN2", "space_group": "Cmcm", "share_of_atoms": 0.636, "formation_energy_eV_per_atom": -1.246, "structure_is_from": "Alexandria"}, {"formula": "ZrN", "space_group": "P6_3/mmc", "share_of_atoms": 0.364, "formation_energy_eV_per_atom": -1.953, "structure_is_from": "our own calculations"}], "energy_above_that_mixture_meV_per_atom": -3}, "structure": {"cell": {"a": 3.264, "b": 10.962, "c": 17.109}, "sites": [["Co", "4c", 0, 0.1598, 0.25], ["Zr", "4a", 0, 0, 0], ["Zr", "4c", 0, 0.8389, 0.25], ["Zr", "8f", 0, 0.2748, 0.0805], ["Zr", "8f", 0, 0.4583, 0.6552], ["N", "8f", 0, 0.094, 0.6205], ["N", "8f", 0, 0.3627, 0.5394]], "relaxed_in": "r²SCAN", "before_relaxation": {"source": "a calculated one from the Alexandria database", "space_group": "Cmcm", "cell": {"a": 3.288, "b": 11.008, "c": 17.173}, "sites": [["Co", "4c", 0, 0.16, 0.25], ["Zr", "4a", 0, 0, 0], ["Zr", "4c", 0, 0.8364, 0.25], ["Zr", "8f", 0, 0.2749, 0.08], ["Zr", "8f", 0, 0.4582, 0.6551], ["N", "8f", 0, 0.094, 0.6216], ["N", "8f", 0, 0.3629, 0.54]]}}, "notes_on_the_results": {"notes": ["Through its 2 to 6 N, each Zr shares edges with 0 to 12 Zr, and corners with 6 to 10 Zr (Zr–N–Zr 88 to 179°). That count leaves out Co.", "The formation energy is relative to ferromagnetic fcc Co (lower in r²SCAN than its usual form), ω-Zr (lower in r²SCAN than its usual form) and N₂ molecules.", "The ZrN in the mixture lies 16 meV per atom below a measured form, which is in space group Fm-3m (COD 1538058).", "The relaxed crystal is itself among the listed phases, one from Alexandria.", "The magnetic order is undecided, since the lowest states are too close to rank with confidence."]}, "run_times": {"relaxation_and_ground_state": ["The learned potential PET-OMat, first guess at the structure, which DFT may not use (22 atoms): 9 s on 4 vCPUs (Intel Xeon).", "r²SCAN single point (22 atoms, 40 k-points, spin-polarised): 45 s on 4 vCPUs (AMD EPYC).", "r²SCAN single point, 21 runs: from 9 s (22 atoms, 160 k-points, light settings) to 5.8 min (88 atoms, 96 k-points, spin-polarised) on 16 vCPUs (AMD EPYC), summing to 25 min.", "r²SCAN relaxation, 6 runs: from 15 s (22 atoms, 160 k-points, 5 steps) to 13 min (88 atoms, 96 k-points, spin-polarised, 4 steps) on 16 vCPUs (AMD EPYC), summing to 31 min.", "r²SCAN single point with band energies (22 atoms, 384 k-points, bands at 143 k-points, spin-polarised): 1.8 min on 16 vCPUs (AMD EPYC).", "Together these used 15 vCPU-hours."]}}